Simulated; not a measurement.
{"formula": "C11H13Br2N3Ni", "space_group": "P-1", "property": "orbital make-up of the electronic states", "method": {"name": "r²SCAN+rVV10, with Löwdin's projections of the states", "program": "our DFT code", "known_error": "In our tests on 61 crystals, our DFT code and VASP agreed within 0.05 eV on a centre and 1 point on a share nine times in ten, but another choice of orbitals often changes a share by 10 to 60% of itself, and typically moves a centre by 0.1 eV, or by 0.3 for an early metal's d and 0.7 for a metal's p."}, "notes": ["Our DFT code projects the states on free atoms' orbitals, made orthogonal by Löwdin's method, and our own script averages over energy, so counts and shares are approximate.", "A shell's centre is the mean energy of the middle 80% of its filled states, over all its element's atoms, and its marks are the means around their 10% and 90% points. Its count includes its share of the bonds, so a formally empty shell has one too.", "Energies are from the valence-band top, and states are counted down to −12 eV. A shell may have gaps between its marks, so its centre is a mean and needn't be a level. Weight in a distant band can pull a mark far out, and the centre too.", "The shares of the highest filled and the lowest empty state are means over any states that are degenerate with them. Those within 0.3 eV can differ, since a flatter band nearby can outweigh that state.", "The rest of the states lies in shells that aren't named, such as most elements' outer s, or in no orbital, as between the atoms. Most metals' empty p shells aren't projected on, so their neighbours' counts and shares take in part of that weight.", "These states are calculated without spin–orbit coupling, which would split Br 4p.", "The remaining notes are on the crystal's structure and ground state.", "Without a U, the gap in r²SCAN+rVV10 of a compound with moments on an open d shell can be several times too narrow.", "r²SCAN+rVV10 can choose the wrong magnetic order, or give one to a crystal that really has none."], "caution": "Some of these results are doubtful; see the notes after them.", "structure": {"cell": {"a": 7.368, "b": 8.63, "c": 10.758, "alpha": 72.03, "beta": 73.13, "gamma": 84.02}, "sites": [["N", "2i", 0.0365, 0.4289, 0.2003], ["N", "2i", 0.0657, 0.2675, 0.2097], ["N", "2i", 0.3304, 0.7301, 0.6565], ["H", "2i", 0.0408, 0.7624, 0.046], ["H", "2i", 0.0714, 0.5684, 0.5992], ["H", "2i", 0.1038, 0.3859, 0.724], ["H", "2i", 0.1786, 0.0181, 0.1015], ["H", "2i", 0.2046, 0.7365, 0.1416], ["H", "2i", 0.1968, 0.2685, 0.411], ["H", "2i", 0.2846, 0.7487, 0.9669], ["H", "2i", 0.2433, 0.5698, 0.3668], ["H", "2i", 0.3682, 0.1266, 0.9703], ["H", "2i", 0.3977, 0.4486, 0.9396], ["H", "2i", 0.3899, 0.0462, 0.1382], ["H", "2i", 0.4289, 0.3332, 0.6874], ["H", "2i", 0.4801, 0.0892, 0.3845], ["Ni", "2i", 0.1109, 0.8963, 0.648], ["C", "2i", 0.1073, 0.5184, 0.6963], ["C", "2i", 0.1653, 0.5221, 0.0929], ["C", "2i", 0.1738, 0.7013, 0.0604], ["C", "2i", 0.2141, 0.2589, 0.1044], ["C", "2i", 0.2799, 0.4159, 0.0293], ["C", "2i", 0.2917, 0.1034, 0.0773], ["C", "2i", 0.3046, 0.5714, 0.6764], ["C", "2i", 0.3358, 0.32, 0.3832], ["C", "2i", 0.362, 0.4842, 0.3601], ["C", "2i", 0.4553, 0.4605, 0.6705], ["C", "2i", 0.4933, 0.2175, 0.3716], ["Br", "2i", 0.1467, 0.8838, 0.4128], ["Br", "2i", 0.22, 0.0589, 0.7577]], "relaxed_in": "r²SCAN+rVV10", "starting_structure": "a measured one from the Crystallography Open Database"}, "values": {"filled_shells": {"N 2p": {"electrons_per_atom": 3.3, "centre_eV": -5.36, "lower_mark_eV": -10.2, "upper_mark_eV": -1.1}, "H 1s": {"electrons_per_atom": 0.7, "centre_eV": -5.59, "lower_mark_eV": -9.3, "upper_mark_eV": -3.4}, "Ni 3d": {"electrons_per_atom": 8.3, "centre_eV": -1.98, "lower_mark_eV": -4.1, "upper_mark_eV": -0.4}, "C 2p": {"electrons_per_atom": 2.8, "centre_eV": -5.2, "lower_mark_eV": -9.2, "upper_mark_eV": -1.6}, "Br 4p": {"electrons_per_atom": 5.6, "centre_eV": -1.5, "lower_mark_eV": -3.4, "upper_mark_eV": -0.3}}, "shares_within_0.3_eV_of_the_valence_band_top_percent": {"Br 4p": 51, "Ni 3d": 31, "N 2p": 7, "C 2p": 7, "H 1s": 1, "the rest": 3}, "shares_within_0.3_eV_of_the_conduction_band_bottom_percent": {"Ni 3d": 77, "Br 4p": 12, "N 2p": 4, "C 2p": 1, "the rest": 6}, "shares_of_the_highest_filled_state_percent": {"Br 4p": 60, "Ni 3d": 24, "N 2p": 9, "C 2p": 4, "H 1s": 1, "the rest": 3}, "shares_of_the_lowest_empty_state_percent": {"Ni 3d": 77, "Br 4p": 11, "N 2p": 4, "C 2p": 1, "the rest": 6}}, "ground_state": {"method": "r²SCAN+rVV10", "program": "our DFT code", "energy_above_hull_meV_per_atom": 192, "magnetic_order": "antiferromagnetic"}, "notes_on_the_results": {"notes": ["What a shell has below the lowest energy that is counted, as in the 2s bands of N, O and F, is left out, so its count can be short. That limit may run through a band here, so the marks and centres of N 2p may depend on it."]}, "run_times": {"this_property": ["Our DFT code, r²SCAN+rVV10 single point with density of states (120 atoms, 3×3×3 k-mesh, 180-point k-mesh for the density of states, spin-polarised): 19 min on 16 vCPUs (AMD EPYC)."]}}